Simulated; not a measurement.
{"formula": "SrCO3", "space_group": "P2_1/m", "property": "orbital make-up of the electronic states", "method": {"name": "r²SCAN, with Löwdin's projections of the states", "program": "our DFT code", "known_error": "In our tests on 61 crystals, our DFT code and VASP agreed within 0.05 eV on a centre and 1 point on a share nine times in ten, but another choice of orbitals often changes a share by 10 to 60% of itself, and typically moves a centre by 0.1 eV, or by 0.3 for an early metal's d and 0.7 for a metal's p."}, "notes": ["Our DFT code projects the states on free atoms' orbitals, made orthogonal by Löwdin's method, and our own script averages over energy, so counts and shares are approximate.", "A shell's centre is the mean energy of the middle 80% of its filled states, over all its element's atoms, and its marks are the means around their 10% and 90% points. Its count includes its share of the bonds, so a formally empty shell has one too.", "What a shell has below the lowest energy that is counted, as in the 2s bands of N, O and F, is left out, so its count can be short.", "Energies are from the valence-band top, and states are counted down to −12 eV. A shell may have gaps between its marks, so its centre is a mean and needn't be a level. Weight in a distant band can pull a mark far out, and the centre too.", "The shares of the highest filled and the lowest empty state are means over any states that are degenerate with them. Those within 0.3 eV can differ, since a flatter band nearby can outweigh that state.", "The rest of the states lies in shells that aren't named, such as most elements' outer s, or in no orbital, as between the atoms. Most metals' empty p shells aren't projected on, so their neighbours' counts and shares take in part of that weight.", "The empty d shell of Sr is projected on for the shares, and not for the counts.", "The d shell of Sr is wide enough to take in part of the neighbours' states, so its weight in the filled states can be too high.", "The remaining notes are on the crystal's structure and ground state.", "The gap in r²SCAN is typically 20 to 30% too narrow, by our tests."], "structure": {"cell": {"a": 4.299, "b": 5.08, "c": 6.417, "beta": 108.21}, "sites": [["Sr", "2e", 0.1082, 0.25, 0.2723], ["C", "2e", 0.5013, 0.25, 0.746], ["O", "2e", 0.8028, 0.25, 0.8682], ["O", "4f", 0.3553, 0.0307, 0.6785]], "relaxed_in": "r²SCAN", "starting_structure": "a calculated one from the Alexandria database"}, "values": {"filled_shells": {"C 2p": {"electrons_per_atom": 1.4, "centre_eV": -6.0, "lower_mark_eV": -6.4, "upper_mark_eV": -5.6}, "O 2p": {"electrons_per_atom": 4.9, "centre_eV": -3.13, "lower_mark_eV": -6.9, "upper_mark_eV": -0.8}}, "shares_within_0.3_eV_of_the_valence_band_top_percent": {"O 2p": 98, "Sr 4d": 1, "the rest": 1}, "shares_within_0.3_eV_of_the_conduction_band_bottom_percent": {"C 2p": 34, "Sr 4d": 33, "O 2p": 19, "the rest": 14}, "shares_of_the_highest_filled_state_percent": {"O 2p": 100}, "shares_of_the_lowest_empty_state_percent": {"Sr 4d": 42, "C 2p": 33, "O 2p": 17, "the rest": 8}}, "ground_state": {"method": "r²SCAN", "program": "our DFT code", "energy_above_hull_meV_per_atom": 18, "magnetic_order": "none"}, "notes_on_the_results": {"notes": ["The remaining notes are on the crystal's structure and ground state.", "The crystal lies 18 meV per atom above another structure of this formula, a measured one (COD 9008198) in space group Pnma."]}, "run_times": {"this_property": ["Our DFT code, r²SCAN single point with density of states, 2 runs (10 atoms, 120 k-points, 1,386-point k-mesh for the density of states): 14 to 15 s each on 16 vCPUs (AMD EPYC).", "Of these, the runs added for the analysis of the shells (methods run: r²SCAN) used 3.7 vCPU-minutes.", "Of these, the runs added for the analysis of the band edges (methods run: r²SCAN) used 4.0 vCPU-minutes.", "A calculation may also rest on runs that weren't added for it."]}}